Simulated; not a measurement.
{"material": "amorphous Hf₄₀Ta₃₅Ba₂₅ oxide", "nominal_atomic_percent": {"Ba": 8.55, "Hf": 13.68, "O": 65.81, "Ta": 11.97}, "how_its_cells_were_made": "The learned potential PET-MAD-S 1.6 cooled 6 melts of about 101 atoms (starting temperature 4500 K) at 98 to 99 K/ps, with its pressure corrected to DFT's, to 45% of their starting temperature, and then to 300 K in a few ps. VASP, in r²SCAN+rVV10 without spin, then relaxed each glass's atoms and volume at 0 K. Springs kept the hot anions from pairing. So fast a quench leaves more disorder than a real glass has, and the composition may really crystallise or unmix.", "cell": "Number 2 of 6. One cell's values scatter about the glass's.", "atoms_in_the_cell": {"Ba": 8, "Hf": 14, "O": 66, "Ta": 12}, "structure": {"method": "A learned potential's quench, last relaxed in r²SCAN+rVV10 by our DFT code.", "cubic_cell_side_angstrom": 11.302, "positions_angstrom": {"Ba": [[7.05, 9.66, 0.12], [2.82, 2.94, 4.73], [5.27, 10.64, 6.35], [1.18, 2.45, 0.3], [6.52, 6.07, 9.59], [7.03, 3.15, 5.53], [3.72, 6.38, 2.95], [0.18, 10.13, 1.18]], "Hf": [[6.61, 2.07, 10.46], [10.98, 1.19, 4.16], [2.07, 9.76, 4.63], [1.86, 5.46, 8.94], [11.25, 2.87, 7.4], [0.21, 6.69, 0.09], [5.88, 1.42, 2.46], [9.51, 4.25, 10.5], [1.18, 11.09, 8.05], [8.89, 1.79, 1.92], [7.19, 4.98, 1.87], [8.49, 10.05, 3.74], [6.94, 7.23, 4.87], [3.95, 11.05, 10.61]], "O": [[9.65, 2.73, 3.71], [9.54, 3.73, 6.62], [7.62, 0.58, 6.72], [6.43, 5.73, 3.61], [7.33, 0.3, 3.27], [0.54, 2.09, 5.7], [2.69, 10.11, 9.1], [7.24, 3.04, 2.6], [3.94, 6.33, 8.93], [8.73, 5.02, 8.83], [3.25, 1.52, 10.19], [4.97, 11.21, 1.31], [11.01, 9.76, 7.8], [7.51, 6.92, 1.27], [7.56, 4.11, 11.28], [0.5, 4.86, 7.36], [9.0, 10.7, 9.22], [9.78, 10.88, 5.21], [1.04, 11.09, 3.69], [4.62, 8.91, 10.38], [8.07, 8.12, 9.66], [0.62, 5.13, 1.54], [3.92, 10.43, 4.03], [5.25, 2.48, 0.76], [5.16, 3.37, 9.66], [5.05, 2.03, 4.08], [5.77, 0.35, 9.91], [7.86, 6.19, 6.34], [8.54, 9.11, 7.19], [4.32, 8.32, 7.56], [5.08, 8.44, 1.99], [1.33, 7.92, 5.03], [0.7, 2.53, 2.89], [8.87, 9.24, 1.88], [2.4, 8.72, 2.77], [10.46, 0.95, 7.69], [8.41, 2.2, 9.64], [0.67, 4.93, 4.29], [2.26, 10.63, 6.4], [10.29, 6.98, 8.21], [9.84, 0.22, 2.76], [11.05, 7.63, 1.85], [5.49, 5.21, 6.95], [2.04, 6.9, 7.4], [10.78, 8.47, 10.51], [9.21, 5.34, 2.74], [2.95, 5.57, 5.38], [5.28, 5.38, 0.84], [1.94, 7.22, 10.2], [3.03, 4.25, 7.69], [6.92, 9.28, 4.74], [2.71, 10.4, 0.74], [1.77, 1.89, 8.05], [3.18, 3.84, 1.79], [8.74, 7.76, 3.9], [9.62, 6.09, 0.2], [4.95, 7.35, 5.32], [9.99, 3.34, 1.1], [10.47, 6.43, 5.69], [2.75, 4.17, 10.3], [0.21, 5.13, 10.09], [0.45, 0.23, 9.94], [9.96, 0.9, 0.34], [4.54, 1.84, 7.25], [7.38, 1.12, 0.76], [10.79, 2.81, 9.49]], "Ta": [[4.2, 3.97, 0.29], [10.93, 4.21, 2.84], [9.7, 8.58, 8.94], [9.18, 7.3, 2.08], [1.03, 6.26, 5.76], [3.59, 2.66, 8.54], [9.09, 10.86, 7.03], [9.45, 5.59, 7.1], [3.89, 9.77, 2.22], [9.96, 0.97, 9.79], [3.38, 8.23, 9.2], [4.12, 6.36, 6.76]]}}, "density": {"method": "The volume that VASP's r²SCAN+rVV10 gave after the learned potential's quench.", "known_error": "It was 4% from the measured density (root mean square) in 45 oxide glasses and dense films.", "g_per_cm3": 7.85}, "thermal_conductivity": {"method": "Calculated by the harmonic theory of Allen and Feldman, in r²SCAN+rVV10 without spin, by our plane-wave PAW DFT code. That relaxed the cell's atoms again at its volume, to 0.003 eV/Å, and found its force constants by perturbation theory, at 500 eV and Γ. They were interpolated to 4×4×4 wavevectors, with the long-ranged forces of the Born charges. A mode's diffusivity sums its couplings to the others by the heat flux, and we gave that sum's delta function a Gaussian's standard deviation of 1 meV, which is four spacings of the lower half of the modes. The modes have Bose–Einstein statistics, and the structure is frozen at every temperature. Anharmonicity, the long free paths of sound waves, any electrons' heat and a film's interfaces are left out.", "known_error": "It usually reads low, and it failed its check on films. For about 55 bulk oxide glasses at room temperature, it gave a median 0.8 of the measured value, and 0.65 to 1.1 for eight in ten. About a quarter of those were measured as diffusivities, which we multiplied by our own heat capacities. For 19 oxide and nitride films the median was 0.8 too, but that range was 0.5 to 1.6, and it predicted the changes between one laboratory's films no better than assuming none. In–Zn and In–Ga–Zn oxides read 0.45 to 0.75, and no oxide of Hf or Zr could be checked. Other temperatures are nearly unchecked, and the cold values can be much lower still, as Si₃N₄'s was at 100 K.", "at_300_k_w_per_m_k": 0.627, "along_x_y_and_z_at_300_k_w_per_m_k": [0.607, 0.66, 0.614], "by_temperature_w_per_m_k": {"100 K": 0.343, "150 K": 0.448, "200 K": 0.527, "250 K": 0.585, "300 K": 0.627, "400 K": 0.68, "500 K": 0.71, "600 K": 0.728}}, "dielectric_response": {"method": "Perturbation theory in r²SCAN+rVV10 by our DFT code, on a shifted 2×2×2 mesh, with the ions' part from the harmonic modes at Γ. One soft mode can dominate that part in a cell.", "known_error": "These weren't themselves checked against measurements. In 356 oxide cells both constants were a median 2% above those of a method in VASP, whose static constant erred by about 25% against measured oxides. That one was 1.6 to 1.8 times too high for five of nine films with much La or Zr, and only 0.4 to 0.6 of the four highest measured constants, those of Nb₂O₅, SrTa₂O₆, LaLuO₃ and a bismuth borate.", "electronic_dielectric_constant": 3.97, "static_dielectric_constant": 18.6, "mean_born_charges_e": {"Ba": 2.86, "Hf": 4.99, "O": -2.39, "Ta": 5.39}}, "run_times": ["r²SCAN+rVV10 relaxation, perturbation theory with a field and Allen–Feldman sums in our DFT code (100 atoms): 788 s on 16 vCPUs (AMD EPYC)."]}